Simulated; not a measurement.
{"formula": "LaCu2Ag", "space_group": "Cmcm", "property": "relaxed structure and formation energy", "method": {"name": "r²SCAN", "program": "dft", "known_error": "On alloys and other crystals with few anions or none in our tests, it missed measured formation enthalpies by 0.05 eV per atom and volumes by 1.5% on average. Its competing phases and elements may have used any of our builds. Put on one zero, their energies agreed within 0.13 meV per atom in nine of ten, but about one magnetic run in fifty ended in another state."}, "notes": ["A learned potential took the relaxation's first steps, and DFT finished it. No distortion of lower symmetry was looked for, except any that an order of spins or orbitals brings, so the crystal may be unstable against one.", "The hull is built from a list of measured and predicted phases of these elements, in the same method. Most of those were relaxed by a learned potential and then loosely by DFT, which in a few left the potential's cell as it was.", "In our tests the cohesive energies of 22 transition metals missed by 0.4 eV per atom on average, and a compound carries its elements' errors in proportion.", "The states at the Fermi level are averaged over about 0.1 eV.", "A label such as Cu1 counts that element's sites, in the structure's order.", "The formation energy is relative to double hcp La, fcc Cu and fcc Ag."], "caution": "Some of these results are doubtful; see the notes after them.", "structure": {"cell": {"a": 4.055, "b": 18.549, "c": 4.308}, "sites": [["La", "4c", 0, 0.1203, 0.25], ["Cu", "4c", 0, 0.3161, 0.25], ["Cu", "4c", 0, 0.7478, 0.25], ["Ag", "4c", 0, 0.4558, 0.25]], "relaxed_in": "r²SCAN", "before_relaxation": {"source": "a calculated one from the Alexandria database", "space_group": "P2_1/m", "cell": {"a": 4.076, "b": 4.091, "c": 9.806, "beta": 92.67}, "sites": [["La", "2e", 0.2212, 0.25, 0.2492], ["Cu", "2e", 0.2628, 0.25, 0.6435], ["Cu", "2e", 0.7455, 0.25, 0.5], ["Ag", "2e", 0.3007, 0.25, 0.9225]]}}, "values": {"formation_energy_eV_per_atom": -0.165, "energy_above_hull_meV_per_atom": 41, "cohesive_energy_eV_per_atom": 3.81, "band_gap_eV": 0.0, "states_at_fermi_level_per_eV_per_atom": 0.47, "unenhanced_sommerfeld_coefficient_mJ_per_K2_per_mol_of_atoms": 1.12, "density_g_per_cm3": 7.66, "volume_Å3_per_atom": 20.25, "magnetic_order": "none", "dimensions_of_bonding": 3, "is_polar": false, "nearest_neighbours_Å": {"Cu–Cu": 2.39, "Cu–Ag": 2.59, "La–Cu": 3.12}, "neighbours": {"La": "9 Cu at 3.12 to 3.63 Å and 6 Ag (4 at 3.28 and 2 at 3.66 Å)", "Cu1": "4 Cu (2 at 2.39 and 2 at 2.46 Å), 1 Ag at 2.59 Å and 4 La at 3.18 Å", "Cu2": "8 Cu (2 at 2.39, 2 at 2.46 and 4 at 2.96 Å) and 4 La (2 at 3.12 and 2 at 3.26 Å)", "Ag": "1 Cu at 2.59 Å, 2 Ag at 2.71 Å and 6 La (4 at 3.28 and 2 at 3.66 Å)"}, "lowest_mixture_of_other_formulas": [{"formula": "LaCu5", "space_group": "P6/mmm", "share_of_atoms": 0.5, "formation_energy_eV_per_atom": -0.137, "structure_is_from": "the Materials Project"}, {"formula": "LaAg2", "space_group": "Imma", "share_of_atoms": 0.375, "formation_energy_eV_per_atom": -0.3, "structure_is_from": "the Materials Project"}, {"formula": "LaCu2", "space_group": "P6/mmm", "share_of_atoms": 0.125, "formation_energy_eV_per_atom": -0.195, "structure_is_from": "the Materials Project"}], "energy_above_that_mixture_meV_per_atom": 41}, "notes_on_the_results": {"notes": ["The crystal's relaxation moved far from the starting structure.", "The crystal's relaxation began in space group P2_1/m with 8 atoms in the primitive cell, and ended within 0.03 Å of the higher symmetry of space group Cmcm.", "Another structure of this formula, one built by analogy in space group Fm-3m, lies 138 meV per atom above the crystal.", "No lower state came from starting with parallel or opposed spins."]}, "run_times": {"relaxation_and_ground_state": ["The learned potential PET-MAD, first guess at the structure, which DFT may not use (8 atoms): 14 s on 4 vCPUs (AMD EPYC).", "r²SCAN single point, 10 runs (8 atoms): from 11 s (224 k-points, light settings) to 32 s (210 k-points, spin-polarised, light settings) on 4 vCPUs (AMD EPYC), summing to 3.0 min.", "r²SCAN single point, 4 runs (16 atoms, spin-polarised, light settings): from 17 s (100 k-points) to 26 s (112 k-points) on 16 vCPUs (AMD EPYC), summing to 82 s.", "r²SCAN relaxation, 3 runs (8 atoms): from 16 s (252 k-points, 7 steps) to 39 s (540 k-points, 6 steps) on 16 vCPUs (AMD EPYC), summing to 73 s.", "r²SCAN single point with band energies (8 atoms, 288 k-points, bands at 365 k-points): 15 s on 16 vCPUs (AMD EPYC).", "Together these used 58 vCPU-minutes."]}}